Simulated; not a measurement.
{"material": "amorphous Sb₁₇Te₈₃", "family": "chalcogenide glasses", "design": {"Ge": 0, "As": 0, "Sb": 17, "Si": 0, "Ga": 0, "chalcogens": {"Te": 100}}, "nominal_atomic_percent": {"Sb": 17, "Te": 83.0}, "method": "A learned potential (a NEP fitted to r²SCAN-D3) cooled 16 melts of about 400 atoms from 1400 K at 0.5 K/ps in LAMMPS. The melts were cooled under 0.1 GPa, which was then released. The densities and neighbours are the potential's, at 300 K, over the 12 that stayed amorphous. The mean coordination counts an atom's neighbours, which lie within 1.18 times the sum of the covalent radii. The neighbours are counted in the same way. The rest are means over small cells, which the potential quenched faster. r²SCAN-D3 in the DFT code relaxed the atoms without spin, in a cell whose volume the potential had set, and HSE06 was run on the result. A gap lies between a cell's highest filled and lowest empty levels at Γ. The gap without tail states leaves about four orbitals per hundred atoms out of each band. The formation energy is from the elements' crystals, with no correction. The quench is many orders of magnitude faster than any real melt's, and the glass has no hydrogen or pores, so a deposited film may be denser or lighter. This composition may crystallise or unmix when it is really melted. In tests r²SCAN-D3 lowered the potential's resting cells by 20 to 75 meV/atom, so the potential's structures are approximate. No glass with Sb and without Ge was compared with measurements. In such selenides this potential has given Sb four Se at 2.72 Å, where measured Ge–Ga–Sb–Se glasses have three at 2.58 Å, so this network may be its artefact.", "check_against_measurements": {"summary": "This method's density was compared with 44 bulk chalcogenide glasses. It was 5% low on average and 12% low at worst, and a change between any two was off by 4.4% (root mean square). Between like glasses of one series it did no better than keeping the volume of an atom constant. The error follows the composition, for a reason that is unchecked. Ge–As–Se glasses with at most 25% Ge and at least 60% Se were 6 to 10% too light and GeS₂ 12%, while selenides with 33 to 40% Ge were within 2%, glasses with Ga within about 3%, and tellurides 0 to 5% too light. The number density is the same quantity over the known mean mass, so it has the same errors. No deposited film was compared, and nor was any gap, formation energy or coordination number.", "properties": {"density": {"bar": "met", "least_change_taken_as_resolved": "13%"}, "number density": {"bar": "met", "least_change_taken_as_resolved": "13%"}}}, "density_g_per_cm3": {"mean": 6.062, "standard_error": 0.011}, "atoms_per_nm3": {"mean": 28.837, "standard_error": 0.054}, "mean_coordination": {"mean": 3.016, "standard_error": 0.029}, "formation_energy_ev_per_atom": {"mean": 0.056, "standard_error": 0.003}, "r2scan_gap_ev": {"mean": 0.336, "standard_error": 0.039}, "r2scan_gap_without_tail_states_ev": {"mean": 0.785, "standard_error": 0.03}, "hse06_gap_ev": {"mean": 0.491, "standard_error": 0.065}, "hse06_gap_without_tail_states_ev": {"mean": 1.029, "standard_error": 0.04}, "each_glass_density_g_per_cm3": [6.077, 6.07, 6.043, 6.043, 6.123, 6.108, 6.059, 6.104, 6.033, 6.057, 5.977, 6.057], "neighbours": {"Sb": {"Sb": {"number": 0.007, "distance_angstrom": 3.092}, "Te": {"number": 4.129, "distance_angstrom": 3.005}}, "Te": {"Sb": {"number": 0.846, "distance_angstrom": 3.005}, "Te": {"number": 1.941, "distance_angstrom": 2.978}}}, "small_cells": {"asked": 6, "relaxed": 6, "with_hse06": 6, "whose_relaxation_ended_early": 0, "with_crystalline_order": 0}, "run_times": ["a learned potential's quench at 0.5 K/ps in LAMMPS, 4 melts to a run, 4 runs (400 atoms): 4,263 to 4,365 s each on 4 vCPUs (AMD EPYC).", "a learned potential's quench of 6 small cells in LAMMPS (81 atoms): 247 s on 4 vCPUs (AMD EPYC).", "r²SCAN-D3 relaxation, 6 runs (81 to 82 atoms): 382 to 2,061 s each on 16 vCPUs (Intel Xeon).", "r²SCAN-D3 single point, 6 runs (81 to 82 atoms): 47 to 91 s each on 16 vCPUs (Intel Xeon).", "HSE06 single point, 6 runs (81 to 82 atoms): 503 to 1,131 s each on 16 vCPUs (Intel Xeon)."]}